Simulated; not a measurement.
{"formula": "Cs2TiOF4", "space_group": "Cmcm", "property": "spin–orbit splittings at the band edges", "method": {"name": "r²SCAN with spin–orbit coupling", "program": "dft", "known_error": "In our tests on 11 semiconductors with no atom heavier than tellurium, r²SCAN's split-off energies were typically 5% under the measured ones (in Carrier and Wei, arXiv:cond-mat/0403409), while its gaps are usually too narrow, and its spin splittings have had only one test against measurement (Sakano et al., arXiv:1205.3005)."}, "notes": ["The bands, and so the gap, were made self-consistent with spin–orbit coupling, with no atom moved.", "The crystal has an inversion, which with time reversal keeps every level twofold, so no band's spins are split.", "The remaining notes are on the crystal's structure and ground state.", "In a wide-gap oxide of Ti, V, Nb, Ta, Mo or W, the gap in r²SCAN is typically 0 to 15% below the measured edge of absorption, by our tests."], "structure": {"cell": {"a": 6.348, "b": 15.018, "c": 7.025}, "sites": [["Cs", "4c", 0, 0.0482, 0.25], ["Cs", "4c", 0, 0.7377, 0.25], ["Ti", "4c", 0, 0.3648, 0.25], ["O", "4c", 0, 0.2537, 0.25], ["F", "16h", 0.2084, 0.3944, 0.0648]], "relaxed_in": "r²SCAN", "starting_structure": "a calculated one from the Open Quantum Materials Database"}, "values": {"r²SCAN_gap_without_the_coupling_eV": 5.03, "r²SCAN_gap_with_the_coupling_eV": 5.02, "valence_top_at": "Γ", "conduction_bottom_at": "Γ", "valence_spin_splitting_meV": 0, "valence_spin_splitting_coefficient_α_eV_Å": 0, "conduction_spin_splitting_meV": 0, "conduction_spin_splitting_coefficient_α_eV_Å": 0}, "ground_state": {"method": "r²SCAN", "program": "dft", "energy_above_hull_meV_per_atom": 18, "magnetic_order": "none"}, "notes_on_the_results": {"notes": ["Without the coupling, neither edge is a threefold level that lies clear of the other bands, so no split-off energy is given."]}, "run_times": {"this_property": ["r²SCAN+SOC single point with band energies (16 atoms, 36 k-points, with a search for the band edges over many further k-points): 31 s on 16 vCPUs (Intel Xeon)."]}}